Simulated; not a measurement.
{"formula": "Hg5Te4Se", "space_group": "R3m", "property": "surface energy and work function", "of": {"face": "(1 0 -1 1)", "terminations": ["Hg, with Se at 0.19 Å beneath it as cut", "Te, with Hg at 0.20 Å, Te at 0.78 Å, Hg at 0.97 Å, Te at 1.58 Å, Hg at 1.78 Å and Te at 2.36 Å beneath it as cut"]}, "method": {"name": "r²SCAN+rVV10 on a slab", "program": "dft", "known_error": "In our r²SCAN tests, work functions were 0.2 eV too low on average and up to 0.7 (37 faces of 16 crystals), and five elements' mean surface energies within 21% of measurement; compounds' are untested."}, "notes": ["The surface stress is rough: in our test on one face of a metal, it went from 0.8 to 1.9 N/m with the mesh and the thickness.", "The cut breaks 7.0 Hg–Te (2.81 to 2.82 Å) and 1.2 Hg–Se (2.73 Å) bonds per nm², for the two new faces together.", "The slab's two sides differ, so its energy and stress are their means, and any pair of numbers is in the order of the terminations.", "The slab is bare and stoichiometric. A learned potential (PET-OMat) chose its cut and starting positions, from which r²SCAN+rVV10 relaxed it, with its middle held. A reconstruction may have been missed, and no other thickness was tried.", "The values leave out spin–orbit coupling."], "caution": "Some of these results are doubtful; see the notes after them.", "structure": {"cell": {"a": 4.564, "c": 55.823}, "sites": [["Hg", "3a", 0, 0, 0], ["Hg", "3a", 0, 0, 0.1968], ["Hg", "3a", 0, 0, 0.3942], ["Hg", "3a", 0, 0, 0.5983], ["Hg", "3a", 0, 0, 0.7953], ["Te", "3a", 0, 0, 0.1464], ["Te", "3a", 0, 0, 0.5478], ["Te", "3a", 0, 0, 0.7449], ["Te", "3a", 0, 0, 0.9492], ["Se", "3a", 0, 0, 0.3464]], "relaxed_in": "r²SCAN+rVV10", "starting_structure": "a calculated one from the Alexandria database", "slab": {"atoms": 60, "thickness_A": 11.8, "surface_cell": {"a": 9.13, "b": 18.79, "gamma": 97.0}}}, "values": {"mean_surface_energy_J_per_m2": 0.32, "work_function_eV": null, "mean_tensile_surface_stress_averaged_over_directions_N_per_m": 0.2, "outer_atoms_move_out_from_slab_middle_A": [{"Hg": -1.15}, {"Te": 0.03}]}, "ground_state": {"method": "r²SCAN+rVV10", "program": "dft", "energy_above_hull_meV_per_atom": 14, "magnetic_order": "none"}, "notes_on_the_results": {"notes": ["The crystal has next to no gap, but the slab has one of 0.65 eV, and its Fermi level is taken at the middle of that. So its levels are unreliable, and aren't given as values.", "Relaxing forms new Hg–Te bonds of 2.89 Å in place of severed ones.", "It moves Hg atoms by up to 2.3 Å, so the values are of a face that has rearranged, and may no longer end as it was cut.", "The atoms of so soft a crystal can stay where the learned potential left them, with forces under the limit, so the outer atoms' moves are unsure.", "Another cut of this face gives 0.34 J/m², as the mean of its two sides.", "The remaining notes are on the crystal's structure and ground state.", "The ground state's bands, in r²SCAN+rVV10, touch or overlap only slightly, and that functional can close a real gap."]}, "run_times": {"this_property": ["The learned potential PET-OMat, first guess at the structure, which DFT may not use (10 atoms): 12 s on 4 vCPUs (AMD EPYC).", "The learned potential PET-OMat, screening and relaxations of candidate slabs, 3 runs (at most 112 atoms): from 29 s (1 face) to 4.0 min (14 faces) on 16 vCPUs, summing to 6.8 min.", "r²SCAN+rVV10 relaxation in a fixed cell (50 atoms, 10 k-points, cell with vacuum, 4 steps): 7 s on one H100 GPU.", "r²SCAN+rVV10 relaxation in a fixed cell, 3 runs (cell with vacuum): from 18 s (10 atoms, 64 k-points, 6 steps) to 16 min (60 atoms, 8 k-points, 21 steps) on 16 vCPUs (AMD EPYC), summing to 21 min.", "r²SCAN+rVV10 single point, 5 runs: from 33 s (10 atoms, 576 k-points) to 4.9 min (60 atoms, 18 k-points, cell with vacuum) on 16 vCPUs (AMD EPYC), summing to 16 min.", "r²SCAN+rVV10 single point, 2 runs (10 atoms): 47 s (144 k-points, cell with vacuum) and 21 min (609 k-points) on 4 vCPUs (AMD EPYC).", "r²SCAN+rVV10 single point with band energies (50 atoms, 21 k-points, bands at 11 k-points, cell with vacuum): 10 s on one H100 GPU.", "r²SCAN+rVV10 single point with band energies, 2 runs (60 atoms, 18 k-points, bands at 10 k-points, cell with vacuum): 5.4 to 6.1 min each on 16 vCPUs (AMD EPYC).", "Together these used 16 vCPU-hours and 17 s of an H100.", "These runs were for 4 cuts of its faces together."]}}